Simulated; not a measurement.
{"formula": "Cr2W3O12", "space_group": "R-3", "property": "band gap", "method": {"name": "HSE06, without phonons or spin–orbit coupling, but for the values that name the coupling", "program": "dft", "known_error": "In our tests on 44 magnetic insulators of 3d metals, HSE06 missed the measured gap, mostly an edge of absorption, by 0.7 eV on average, and was usually too wide."}, "notes": ["HSE06's band edges were sought on its k-mesh, at points where the ground state's bands lie at or near their edges, and where its own levels pointed to a narrower gap. So a place that symmetry doesn't fix is usually taken from those bands, and is only rough.", "Excitations within a partly filled d shell can absorb light far below this gap.", "That is with the moments along c, and is only an estimate, since a magnet's band edges may be other states in the two methods.", "Coordinates of k are in the reciprocal axes of the conventional cell.", "The remaining notes are on the crystal's structure and ground state.", "r²SCAN+U can choose the wrong magnetic order, or give one to a crystal that really has none."], "values": {"band_gap_eV": 4.73, "gap_type": "indirect, but nearly direct", "valence_top_at": "zone-boundary point k = (0.5, 0, 0.5)", "conduction_bottom_at": "zone-boundary point k = (0, 0.5, 1)", "least_direct_gap_eV": 4.75, "least_direct_gap_at": "near k = (0.05, 0.5, 0.05)", "band_gap_with_spin_orbit_eV": 4.66, "sizes_of_the_largest_moments_within_atomic_spheres_μB": {"Cr": 2.42}}, "structure": {"cell": {"a": 9.197, "c": 23.714}, "sites": [["Cr", "6c", 0, 0, 0.1409], ["Cr", "6c", 0, 0, 0.3568], ["W", "18f", 0.0008, 0.2812, 0.7495], ["O", "18f", 0.0245, 0.8395, 0.1892], ["O", "18f", -0.0124, 0.1657, 0.0932], ["O", "18f", 0.0565, 0.195, 0.6919], ["O", "18f", 0.0551, 0.1977, 0.4029]], "relaxed_in": "r²SCAN+U (U = 1 eV on Cr and 3 eV on W)", "starting_structure": "a calculated one from the Materials Project"}, "ground_state": {"method": "r²SCAN+U", "program": "dft", "energy_above_hull_meV_per_atom": 45, "band_gap_eV": 3.37, "band_gap_with_spin_orbit_eV": 3.3, "magnetic_order": "antiferromagnetic"}, "notes_on_the_results": {"notes": ["The gap with spin–orbit coupling is HSE06's, less the 0.07 eV that the coupling takes from the gap in r²SCAN+U on this structure."]}, "run_times": {"this_property": ["HSE06 single point with band energies (34 atoms, 2×2×2 k-mesh, bands at 2 k-points, spin-polarised): 91 s on 16 vCPUs (AMD EPYC)."]}}